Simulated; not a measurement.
{"formula": "C5H11NO5S", "space_group": "P-1", "property": "spin–orbit splittings at the band edges", "method": {"name": "r²SCAN with spin–orbit coupling", "program": "dft", "known_error": "In our tests on 11 semiconductors with no atom heavier than tellurium, r²SCAN's split-off energies were typically 5% under the measured ones (in Carrier and Wei, arXiv:cond-mat/0403409), while its gaps are usually too narrow, and its spin splittings have had only one test against measurement (Sakano et al., arXiv:1205.3005)."}, "notes": ["The bands, and so the gap, were made self-consistent with spin–orbit coupling, with no atom moved.", "The crystal has an inversion, which with time reversal keeps every level twofold, so no band's spins are split.", "Coordinates of k are in the reciprocal axes of the conventional cell.", "The remaining notes are on the crystal's structure and ground state.", "In a crystal of molecules, the gap in r²SCAN+rVV10 was typically 35 to 45% narrower than by G₀W₀ in our tests."], "structure": {"cell": {"a": 7.241, "b": 7.271, "c": 8.9, "alpha": 68.23, "beta": 90.68, "gamma": 64.94}, "sites": [["C", "2i", -0.0075, -0.0013, 0.2183], ["C", "2i", 0.1467, 0.0917, 0.2015], ["C", "2i", 0.3734, 0.9126, 0.259], ["C", "2i", 0.3998, 0.4042, 0.7856], ["C", "2i", 0.4791, 0.9833, 0.7588], ["H", "2i", 0.0199, 0.9034, 0.1433], ["H", "2i", 0.0899, 0.7071, 0.4034], ["H", "2i", 0.0962, 0.1483, 0.4185], ["H", "2i", 0.1644, 0.8619, 0.8281], ["H", "2i", 0.1198, 0.2029, 0.0715], ["H", "2i", 0.2642, 0.3731, 0.7927], ["H", "2i", 0.3191, 0.1097, 0.7028], ["H", "2i", 0.3997, 0.4864, 0.8659], ["H", "2i", 0.3993, 0.7989, 0.3889], ["H", "2i", 0.3883, 0.5133, 0.6579], ["H", "2i", 0.4914, 0.8847, 0.8891], ["O", "2i", 0.0086, 0.8619, 0.3861], ["O", "2i", 0.2276, 0.4315, 0.4084], ["O", "2i", 0.209, 0.5003, 0.1123], ["O", "2i", 0.4095, 0.7969, 0.1567], ["O", "2i", 0.4795, 0.1578, 0.3314], ["N", "2i", 0.103, 0.228, 0.2976], ["S", "2i", 0.247, 0.3509, 0.2814]], "relaxed_in": "r²SCAN+rVV10", "starting_structure": "a measured one from the Crystallography Open Database"}, "values": {"r²SCAN_gap_without_the_coupling_eV": 5.75, "r²SCAN_gap_with_the_coupling_eV": 5.75, "valence_top_at": "Γ", "conduction_bottom_at": "zone-boundary point k = (0, 0.5, 0)", "valence_spin_splitting_meV": 0, "valence_spin_splitting_coefficient_α_eV_Å": 0, "conduction_spin_splitting_meV": 0, "conduction_spin_splitting_coefficient_α_eV_Å": 0}, "ground_state": {"method": "r²SCAN+rVV10", "program": "dft", "energy_above_hull_meV_per_atom": 253, "magnetic_order": "none"}, "notes_on_the_results": {"notes": ["Without the coupling, neither edge is a threefold level that lies clear of the other bands, so no split-off energy is given.", "The remaining notes are on the crystal's structure and ground state.", "Another structure of this formula, in space group P2_12_12_1, made of separate C₅H₁₀ON and HSO₄ groups, lies 106 meV per atom below the crystal."]}, "run_times": {"this_property": ["r²SCAN single point, 2 runs (46 atoms): 9 s (36 k-points) and 14 s (100 k-points) on 16 vCPUs (AMD EPYC).", "r²SCAN single point with band energies, 2 runs (46 atoms, 36 k-points): 12 s (bands at 14 k-points) and 15 s (bands at 105 k-points) on 16 vCPUs (AMD EPYC).", "r²SCAN+SOC single point with band energies (46 atoms, 36 k-points, with a search for the band edges over many further k-points): 19 s on 16 vCPUs (AMD EPYC).", "Together these used 18 vCPU-minutes."]}}